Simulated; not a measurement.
{"formula": "Ag15Nb2V3S20", "space_group": "P-42m", "property": "band gap under pressure", "method": {"name": "r²SCAN+rVV10, from cells of slightly less and more volume with the shape and atoms relaxed, at 0 K", "program": "dft", "known_error": "In our tests of r²SCAN on nine mostly stiff crystals without moments, the gap's dE/d ln V was on average 1.0 eV from the measured one and its dE/dP 7 meV per GPa, though a soft crystal's error per GPa can be many times that."}, "notes": ["The remaining notes are on the crystal's structure and ground state.", "r²SCAN+rVV10 puts Cu's and Ag's filled d levels too high, so such a compound's gap is typically 0.6 to 1.1 eV too narrow, and can close."], "caution": "Some of these results are doubtful; see the notes after them.", "structure": {"cell": {"a": 5.951, "c": 29.722}, "sites": [["Ag", "1a", 0, 0, 0], ["Ag", "2f", 0.5, 0, 0.5], ["Ag", "2g", 0, 0, 0.2016], ["Ag", "2g", 0, 0, 0.4006], ["Ag", "4m", 0, 0.5, 0.1009], ["Ag", "4m", 0, 0.5, 0.3012], ["Nb", "2g", 0, 0, 0.101], ["V", "1c", 0, 0, 0.5], ["V", "2g", 0, 0, 0.3013], ["S", "4n", 0.2173, 0.2173, 0.2579], ["S", "4n", 0.2175, 0.2175, 0.4567], ["S", "4n", 0.2175, 0.2175, 0.6555], ["S", "4n", 0.2269, 0.2269, 0.0552], ["S", "4n", 0.2272, 0.2272, 0.8534]], "relaxed_in": "r²SCAN+rVV10", "starting_structure": "a guess, made by putting other elements into another crystal's structure, and relaxing or resizing it with learned potentials"}, "values": {"gap_slope_with_pressure_meV_per_GPa": 37.1, "gap_slope_with_log_volume_eV": -0.99, "least_direct_gap_slope_with_log_volume_eV": null, "hydrostatic_bulk_modulus_GPa": 26.8}, "ground_state": {"method": "r²SCAN+rVV10", "program": "dft", "energy_above_hull_meV_per_atom": 51, "band_gap_eV": 0.91, "magnetic_order": "none"}, "notes_on_the_results": {"notes": ["With 2% less and more volume (steps of 0.02 in ln V), and the shape and atoms relaxed, the pressure changes by +0.56 and −0.51 GPa, which is a bulk modulus of 26.8 GPa. Each 1% of volume changes a by 0.33% and c by 0.33%.", "The r²SCAN+rVV10 gap changes by +21 meV when squeezed and by −19 meV when stretched, so dE/d ln V is −0.99 eV and dE/dP is 37.1 meV per GPa.", "The least direct gap is given no slope, since the cell folds the bands of a smaller one.", "A slope of under 1 eV in the volume is within the method's error, so even its sign is unsure."]}, "run_times": {"this_property": ["r²SCAN+rVV10 relaxation in a fixed cell, 5 runs (40 atoms, 50 k-points): from 24 s (1 step) to 99 s (3 steps) on 16 vCPUs, summing to 5.2 min.", "r²SCAN+rVV10 single point with band energies, 3 runs (40 atoms, 32 k-points, bands at 23 k-points): 31 to 38 s each on 16 vCPUs (AMD EPYC), summing to 1.7 min.", "Together these used 1.8 vCPU-hours."]}}